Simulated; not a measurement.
{"formula": "CaHoCuSe3", "space_group": "Cmcm", "property": "orbital make-up of the electronic states", "method": {"name": "r²SCAN, with Löwdin's projections of the states", "program": "our DFT code", "known_error": "In our tests on 61 crystals, our DFT code and VASP agreed within 0.05 eV on a centre and 1 point on a share nine times in ten, but another choice of orbitals often changes a share by 10 to 60% of itself, and typically moves a centre by 0.1 eV, or by 0.3 for an early metal's d and 0.7 for a metal's p."}, "notes": ["Our DFT code projects the states on free atoms' orbitals, made orthogonal by Löwdin's method, and our own script averages over energy, so counts and shares are approximate.", "A shell's centre is the mean energy of the middle 80% of its filled states, over all its element's atoms, and its marks are the means around their 10% and 90% points. Its count includes its share of the bonds, so a formally empty shell has one too.", "Energies are from the valence-band top, and states are counted down to −12 eV, or −17 for Ho 5d and Se 4p. A shell may have gaps between its marks, so its centre is a mean and needn't be a level. Weight in a distant band can pull a mark far out, and the centre too.", "The shares of the highest filled and the lowest empty state are means over any states that are degenerate with them. Those within 0.3 eV can differ, since a flatter band nearby can outweigh that state.", "The rest of the states lies in shells that aren't named, such as most elements' outer s, or in no orbital, as between the atoms. Most metals' empty p shells aren't projected on, so their neighbours' counts and shares take in part of that weight.", "The empty d shell of Ca is projected on for the shares, and not for the counts.", "The d shells of Ca and Ho are wide enough to take in part of the neighbours' states, so their weight in the filled states can be too high.", "These states are calculated without spin–orbit coupling, which would split Se 4p.", "The remaining notes are on the crystal's structure and ground state.", "Ho is calculated as trivalent, with its 4f electrons held in the core, so their moment and levels are left out. Its PAW file is pslibrary's, regenerated with an added f projector that was set by agreement with VASP.", "r²SCAN puts Cu's and Ag's filled d levels too high, so such a compound's gap is typically 0.6 to 1.1 eV too narrow, and can close."], "structure": {"cell": {"a": 3.979, "b": 13.167, "c": 10.547}, "sites": [["Ca", "4c", 0, 0.2433, 0.25], ["Ho", "4a", 0, 0, 0], ["Cu", "4c", 0, 0.5245, 0.25], ["Se", "4c", 0, 0.9128, 0.25], ["Se", "8f", 0, 0.3585, 0.5719]], "relaxed_in": "r²SCAN", "starting_structure": "a calculated one from the Alexandria database"}, "values": {"filled_shells": {"Ho 5d": {"electrons_per_atom": 2.0, "centre_eV": null, "lower_mark_eV": null, "upper_mark_eV": -1.1}, "Cu 3d": {"electrons_per_atom": 9.8, "centre_eV": -2.04, "lower_mark_eV": -3.5, "upper_mark_eV": -0.8}, "Se 4p": {"electrons_per_atom": 4.9, "centre_eV": -2.93, "lower_mark_eV": -4.6, "upper_mark_eV": -0.9}}, "shares_within_0.3_eV_of_the_valence_band_top_percent": {"Se 4p": 60, "Cu 3d": 34, "Ho 5d": 2, "Ca 3d": 2, "the rest": 2}, "shares_within_0.3_eV_of_the_conduction_band_bottom_percent": {"Ho 5d": 58, "Ca 3d": 23, "Se 4p": 7, "Cu 3d": 4, "the rest": 7}, "shares_of_the_highest_filled_state_percent": {"Se 4p": 68, "Cu 3d": 28, "Ca 3d": 2, "the rest": 2}, "shares_of_the_lowest_empty_state_percent": {"Ho 5d": 58, "Ca 3d": 23, "Se 4p": 6, "Cu 3d": 6, "the rest": 7}}, "ground_state": {"method": "r²SCAN", "program": "our DFT code", "energy_above_hull_meV_per_atom": 0, "magnetic_order_without_4f_moments": "none"}, "notes_on_the_results": {"notes": ["Part of Ho 5d lies far down, among the s bands, which pull its lower mark down to −11.8 eV, and can pull its centre too, which comes out at −3.80 eV, so neither is given as a value."]}, "run_times": {"this_property": ["Our DFT code, r²SCAN single point with density of states, 2 runs (12 atoms, 147 k-points, 1,350-point k-mesh for the density of states): 44 to 65 s each on 16 vCPUs (Intel Xeon).", "Of these, the runs added for the analysis of the shells (methods run: r²SCAN) used 12 vCPU-minutes.", "Of these, the runs added for the analysis of the band edges (methods run: r²SCAN) used 17 vCPU-minutes.", "A calculation may also rest on runs that weren't added for it."]}}